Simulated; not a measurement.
{"material": "monolayer SnS₂ on PdBi₂", "family": "contacts to monolayer semiconductors", "design": {"channel": "SnS2", "contact": "PdBi2", "face": null}, "system": "monolayer SnS₂ on PdBi₂", "channel": "SnS₂", "contact": "PdBi₂", "contact_structure": "β", "contact_face": "(001)", "method": "One unstrained sheet on a slab of the contact, relaxed in r²SCAN+rVV10 by our DFT code, with 0.1 eV of Gaussian smearing, from a structure that the learned potential PET-MAD had chosen and relaxed. The free sheet's HSE06 band edges, with spin–orbit shifts from r²SCAN in VASP, are placed by the electrostatic potential at the sheet's innermost atoms. The values are the cells' weighted mean.", "check_against_measurements": {"summary": "Against published spectra of 18 monolayers on clean conductors (such as those of Bruix et al.), hole barriers were 0.20 eV off (root mean square, and 0.64 at worst), and the change from one channel to another 0.13 eV off, while three monolayer transistors' electron barriers (Xing et al. and Liu et al.) were 0.16 to 0.63 eV under the calculated ones. The change from one contact to another is much less sure: in those spectra it was 0.23 eV off, no better than predicting no change (0.20), and in devices, mostly of thicker flakes that were calculated as one sheet, it was 0.34 eV off against 0.42, a gain that rests on one laboratory's series, with only 5 of 14 large calculated changes measured at half their size or more. One more measured contact gave no result, as its relaxation didn't settle. A later comparison, with one spectrum each of MoSSe, WSSe, PtTe₂, phosphorene, arsenene and PbI₂ (such as that of Sakano et al.), was worse: their hole barriers were 0.38 eV off (0.73 for phosphorene), and a change of channel 0.41 eV, against 0.73 for predicting none. Beyond those, only the dichalcogenides of Mo and W, PtSe₂, InSe and GaSe were compared. The other properties, the metallic compounds and most of the other contacts weren't.", "properties": {"electron barrier": {"bar": "missed, with an error of 0.23 eV in a change of contact in spectra, against 0.20 for predicting no change, though it met the bar in devices and, over all the spectra, for a change of channel", "least_change_taken_as_resolved": "0.45 eV"}, "hole barrier": {"bar": "missed, with an error of 0.23 eV in a change of contact in spectra, against 0.20 for predicting no change, though it met the bar in devices and, over all the spectra, for a change of channel", "least_change_taken_as_resolved": "0.45 eV"}}, "failed": {"a barrier's change between two contacts, against spectra": "an error in a change of 0.23 eV, against a bar of 0.40 and 0.20 for predicting no change, though it beat that against devices"}}, "limits": "This is an ideal, clean and static contact to an undoped sheet, unlike a metal that is evaporated straight onto one. The free sheet's edges are moved rigidly, which leaves out the contact's screening of the gap and the mixing of their states. Barriers read from transistors can be far lower. Only pure Fe, Co and Ni have spin, and no charge density wave is looked for, though a contact's free top layer can relax into one. The sheet can shift one thin slab's work function by up to about 0.3 eV.", "definitions": "The electron barrier is the sheet's conduction edge less the Fermi level, and the hole barrier the Fermi level less its valence edge. The spacing is between the two facing planes of atoms. The work of separation parts the two without letting either relax.", "free_sheet": {"structure": "1T", "lattice_A": [3.655, 3.655], "ionisation_energy_eV": 7.399, "electron_affinity_eV": 4.935}, "values": {"electron_barrier_eV": 0.191, "hole_barrier_eV": 2.273, "work_function_of_slab_underside_eV": 3.816, "vacuum_level_change_on_adding_sheet_eV": 1.319, "rigid_work_of_separation_J_per_m2": 0.414, "spacing_between_outer_planes_A": 3.204}, "cells": [{"contact_thickness": "2 layers", "contact_strains": [0.0302, -0.0087], "area_A2": 173.56, "weight": 0.686, "values": {"electron_barrier_eV": 0.182, "hole_barrier_eV": 2.281, "work_function_of_slab_underside_eV": 3.807, "vacuum_level_change_on_adding_sheet_eV": 1.317, "rigid_work_of_separation_J_per_m2": 0.431, "spacing_between_outer_planes_A": 3.152}, "largest_force_eV_per_A": 0.016, "structure_from_learned_potential": {"cell_A": [[-10.966, 0.0, 0.0], [5.483, -15.827, 0.0], [0.0, 0.0, 30.232]], "symbols": ["Sn", "S", "S", "Sn", "S", "S", "Sn", "S", "S", "Sn", "S", "S", "Sn", "S", "S", "Sn", "S", "S", "Sn", "S", "S", "Sn", "S", "S", "Sn", "S", "S", "Sn", "S", "S", "Sn", "S", "S", "Sn", "S", "S", "Sn", "S", "S", "Sn", "S", "S", "Sn", "S", "S", "Bi", "Bi", "Bi", "Bi", "Bi", "Bi", "Bi", "Bi", "Bi", "Bi", "Bi", "Bi", "Bi", "Bi", "Bi", "Pd", "Pd", "Pd", "Pd", "Pd", "Pd", "Pd", "Pd", "Pd", "Pd", "Pd", "Pd", "Pd", "Pd", "Pd", "Bi", "Bi", "Bi", "Bi", "Bi", "Bi", "Bi", "Bi", "Bi", "Bi", "Bi", "Bi", "Bi", "Bi", "Bi", "Bi", "Bi", "Bi", "Bi", "Bi", "Bi", "Bi", "Bi", "Bi", "Bi", "Bi", "Bi", "Bi", "Bi", "Bi", "Pd", "Pd", "Pd", "Pd", "Pd", "Pd", "Pd", "Pd", "Pd", "Pd", "Pd", "Pd", "Pd", "Pd", "Pd", "Bi", "Bi", "Bi", "Bi", "Bi", "Bi", "Bi", "Bi", "Bi", "Bi", "Bi", "Bi", "Bi", "Bi", "Bi"], "positions_A": [[-12.9, -13.184, 21.765], [-12.902, -11.042, 23.158], [-11.091, -12.163, 20.218], [-14.732, -10.021, 21.676], [-14.721, -7.893, 23.094], [-12.914, -8.997, 20.138], [-16.544, -6.854, 21.633], [-16.531, -4.762, 23.116], [-14.711, -5.797, 20.122], [-18.36, -3.683, 21.695], [-18.357, -1.604, 23.202], [-16.522, -2.615, 20.205], [-9.25, -13.181, 21.747], [-9.256, -11.042, 23.152], [-7.434, -12.146, 20.23], [-11.081, -10.019, 21.666], [-11.075, -7.891, 23.09], [-9.259, -8.971, 20.143], [-12.89, -6.855, 21.619], [-12.889, -4.759, 23.108], [-11.054, -5.767, 20.126], [-14.702, -3.69, 21.669], [-14.711, -1.605, 23.185], [-12.866, -2.59, 20.193], [-16.537, -0.523, 21.761], [-16.545, 1.592, 23.216], [-14.716, 0.537, 20.249], [-5.596, -13.177, 21.772], [-5.596, -11.039, 23.163], [-3.779, -12.173, 20.243], [-7.43, -10.014, 21.68], [-7.416, -7.89, 23.099], [-5.607, -8.991, 20.154], [-9.239, -6.847, 21.631], [-9.232, -4.759, 23.12], [-7.4, -5.778, 20.143], [-11.052, -3.681, 21.678], [-11.064, -1.604, 23.197], [-9.209, -2.585, 20.224], [-12.888, -0.518, 21.758], [-12.905, 1.594, 23.216], [-11.059, 0.548, 20.284], [-9.232, -0.516, 21.785], [-9.238, 1.596, 23.232], [-7.405, 0.524, 20.282], [-6.545, -2.078, 17.006], [-3.276, -1.063, 17.114], [-0.029, -0.012, 16.952], [-5.425, -5.263, 17.042], [-2.187, -4.234, 17.1], [1.06, -3.176, 16.968], [-4.324, -8.438, 17.018], [-1.072, -7.386, 17.096], [2.163, -6.324, 17.022], [-3.225, -11.585, 16.959], [0.032, -10.539, 17.089], [3.264, -9.507, 17.034], [-2.139, -14.746, 16.953], [1.117, -13.711, 17.112], [4.378, -12.683, 16.989], [-7.627, -4.24, 15.384], [-4.307, -3.141, 15.386], [-1.222, -2.16, 15.346], [-6.568, -7.387, 15.422], [-3.182, -6.329, 15.371], [-0.098, -5.315, 15.346], [-5.488, -10.531, 15.366], [-2.048, -9.456, 15.342], [1.048, -8.448, 15.366], [-4.363, -13.704, 15.311], [-0.926, -12.623, 15.343], [2.144, -11.641, 15.37], [-8.759, -1.07, 15.326], [-5.326, 0.024, 15.364], [3.166, -14.805, 15.355], [-6.55, -2.098, 13.661], [-3.296, -1.065, 13.565], [-0.04, -0.011, 13.65], [-5.451, -5.274, 13.671], [-2.217, -4.232, 13.578], [1.062, -3.181, 13.652], [-4.344, -8.429, 13.665], [-1.073, -7.382, 13.565], [2.186, -6.324, 13.663], [-3.225, -11.577, 13.649], [0.059, -10.535, 13.572], [3.292, -9.488, 13.661], [-2.134, -14.753, 13.652], [1.127, -13.712, 13.558], [4.378, -12.666, 13.65], [0.0, -15.828, 10.418], [3.29, -14.772, 10.418], [-4.386, -13.717, 10.418], [-4.386, -3.166, 10.418], [-1.097, -2.11, 10.418], [-8.772, -1.055, 10.418], [-3.29, -6.331, 10.418], [0.0, -5.276, 10.418], [-7.676, -4.221, 10.418], [-2.193, -9.496, 10.418], [1.097, -8.441, 10.418], [-6.579, -7.386, 10.418], [-1.097, -12.662, 10.418], [2.193, -11.607, 10.418], [-5.483, -10.552, 10.418], [-6.579, -2.11, 8.697], [-3.29, -1.055, 8.697], [0.0, 0.0, 8.697], [-5.483, -5.276, 8.697], [-2.193, -4.221, 8.697], [1.097, -3.166, 8.697], [-4.386, -8.441, 8.697], [-1.097, -7.386, 8.697], [2.193, -6.331, 8.697], [-3.29, -11.607, 8.697], [0.0, -10.552, 8.697], [3.29, -9.496, 8.697], [-2.193, -14.772, 8.697], [1.097, -13.717, 8.697], [4.386, -12.662, 8.697], [0.0, -15.828, 7.0], [3.29, -14.772, 7.0], [-4.386, -13.717, 7.0], [-4.386, -3.166, 7.0], [-1.097, -2.11, 7.0], [-8.772, -1.055, 7.0], [-3.29, -6.331, 7.0], [0.0, -5.276, 7.0], [-7.676, -4.221, 7.0], [-2.193, -9.496, 7.0], [1.097, -8.441, 7.0], [-6.579, -7.386, 7.0], [-1.097, -12.662, 7.0], [2.193, -11.607, 7.0], [-5.483, -10.552, 7.0]]}, "structure_after_dft": {"cell_A": [[-10.966, 0.0, 0.0], [5.483, -15.827, 0.0], [0.0, 0.0, 30.232]], "symbols": ["Sn", "S", "S", "Sn", "S", "S", "Sn", "S", "S", "Sn", "S", "S", "Sn", "S", "S", "Sn", "S", "S", "Sn", "S", "S", "Sn", "S", "S", "Sn", "S", "S", "Sn", "S", "S", "Sn", "S", "S", "Sn", "S", "S", "Sn", "S", "S", "Sn", "S", "S", "Sn", "S", "S", "Bi", "Bi", "Bi", "Bi", "Bi", "Bi", "Bi", "Bi", "Bi", "Bi", "Bi", "Bi", "Bi", "Bi", "Bi", "Pd", "Pd", "Pd", "Pd", "Pd", "Pd", "Pd", "Pd", "Pd", "Pd", "Pd", "Pd", "Pd", "Pd", "Pd", "Bi", "Bi", "Bi", "Bi", "Bi", "Bi", "Bi", "Bi", "Bi", "Bi", "Bi", "Bi", "Bi", "Bi", "Bi", "Bi", "Bi", "Bi", "Bi", "Bi", "Bi", "Bi", "Bi", "Bi", "Bi", "Bi", "Bi", "Bi", "Bi", "Bi", "Pd", "Pd", "Pd", "Pd", "Pd", "Pd", "Pd", "Pd", "Pd", "Pd", "Pd", "Pd", "Pd", "Pd", "Pd", "Bi", "Bi", "Bi", "Bi", "Bi", "Bi", "Bi", "Bi", "Bi", "Bi", "Bi", "Bi", "Bi", "Bi", "Bi"], "positions_A": [[-12.901, -13.187, 21.694], [-12.911, -11.045, 23.089], [-11.087, -12.171, 20.157], [-14.735, -10.023, 21.596], [-14.726, -7.894, 23.012], [-12.912, -9.004, 20.064], [-16.544, -6.855, 21.541], [-16.532, -4.766, 23.036], [-14.708, -5.791, 20.047], [-18.357, -3.685, 21.61], [-18.358, -1.608, 23.129], [-16.521, -2.606, 20.133], [-9.252, -13.181, 21.69], [-9.257, -11.04, 23.093], [-7.432, -12.149, 20.164], [-11.082, -10.02, 21.6], [-11.072, -7.89, 23.02], [-9.26, -8.973, 20.069], [-12.886, -6.859, 21.54], [-12.884, -4.767, 23.036], [-11.053, -5.763, 20.047], [-14.698, -3.694, 21.599], [-14.711, -1.613, 23.12], [-12.868, -2.586, 20.128], [-16.534, -0.526, 21.695], [-16.554, 1.586, 23.155], [-14.716, 0.538, 20.194], [-5.599, -13.176, 21.703], [-5.595, -11.031, 23.093], [-3.777, -12.173, 20.167], [-7.433, -10.011, 21.606], [-7.41, -7.88, 23.019], [-5.605, -8.991, 20.072], [-9.239, -6.846, 21.548], [-9.224, -4.756, 23.042], [-7.395, -5.77, 20.054], [-11.049, -3.683, 21.604], [-11.058, -1.606, 23.127], [-9.205, -2.582, 20.14], [-12.886, -0.519, 21.693], [-12.905, 1.592, 23.157], [-11.054, 0.549, 20.208], [-9.23, -0.517, 21.71], [-9.239, 1.596, 23.163], [-7.404, 0.526, 20.206], [-6.531, -2.101, 16.918], [-3.289, -1.077, 17.046], [-0.07, -0.015, 16.929], [-5.423, -5.265, 16.936], [-2.154, -4.236, 17.042], [1.019, -3.171, 16.941], [-4.292, -8.41, 16.944], [-1.079, -7.382, 17.039], [2.129, -6.347, 16.953], [-3.214, -11.588, 16.931], [-0.017, -10.535, 17.054], [3.237, -9.498, 16.944], [-2.119, -14.755, 16.934], [1.095, -13.707, 17.048], [4.341, -12.668, 16.907], [-7.7, -4.244, 15.272], [-4.219, -3.15, 15.239], [-1.272, -2.147, 15.223], [-6.568, -7.393, 15.277], [-3.146, -6.272, 15.229], [-0.126, -5.327, 15.227], [-5.47, -10.498, 15.268], [-2.027, -9.446, 15.228], [0.974, -8.49, 15.24], [-4.354, -13.736, 15.254], [-0.918, -12.61, 15.235], [2.035, -11.623, 15.25], [-8.79, -1.046, 15.259], [-5.312, 0.047, 15.241], [3.112, -14.832, 15.239], [-6.561, -2.099, 13.593], [-3.304, -1.065, 13.425], [-0.04, -0.015, 13.568], [-5.46, -5.264, 13.581], [-2.186, -4.227, 13.421], [1.052, -3.177, 13.566], [-4.333, -8.413, 13.569], [-1.085, -7.383, 13.426], [2.165, -6.353, 13.566], [-3.241, -11.588, 13.578], [0.011, -10.54, 13.42], [3.271, -9.506, 13.578], [-2.144, -14.753, 13.571], [1.112, -13.703, 13.433], [4.372, -12.672, 13.602], [0.0, -15.828, 10.598], [3.29, -14.772, 10.598], [-4.386, -13.717, 10.598], [-4.386, -3.166, 10.598], [-1.097, -2.11, 10.598], [-8.772, -1.055, 10.598], [-3.29, -6.331, 10.598], [0.0, -5.276, 10.598], [-7.676, -4.221, 10.598], [-2.193, -9.496, 10.598], [1.097, -8.441, 10.598], [-6.579, -7.386, 10.598], [-1.097, -12.662, 10.598], [2.193, -11.607, 10.598], [-5.483, -10.552, 10.598], [-6.579, -2.11, 8.872], [-3.29, -1.055, 8.872], [0.0, 0.0, 8.872], [-5.483, -5.276, 8.872], [-2.193, -4.221, 8.872], [1.097, -3.166, 8.872], [-4.386, -8.441, 8.872], [-1.097, -7.386, 8.872], [2.193, -6.331, 8.872], [-3.29, -11.607, 8.872], [0.0, -10.552, 8.872], [3.29, -9.496, 8.872], [-2.193, -14.772, 8.872], [1.097, -13.717, 8.872], [4.386, -12.662, 8.872], [0.0, -15.828, 7.158], [3.29, -14.772, 7.158], [-4.386, -13.717, 7.158], [-4.386, -3.166, 7.158], [-1.097, -2.11, 7.158], [-8.772, -1.055, 7.158], [-3.29, -6.331, 7.158], [0.0, -5.276, 7.158], [-7.676, -4.221, 7.158], [-2.193, -9.496, 7.158], [1.097, -8.441, 7.158], [-6.579, -7.386, 7.158], [-1.097, -12.662, 7.158], [2.193, -11.607, 7.158], [-5.483, -10.552, 7.158]]}}, {"contact_thickness": "2 layers", "contact_strains": [-0.0047, -0.0423], "area_A2": 161.99, "weight": 0.314, "values": {"electron_barrier_eV": 0.209, "hole_barrier_eV": 2.254, "work_function_of_slab_underside_eV": 3.834, "vacuum_level_change_on_adding_sheet_eV": 1.323, "rigid_work_of_separation_J_per_m2": 0.377, "spacing_between_outer_planes_A": 3.318}, "largest_force_eV_per_A": 0.021, "structure_from_learned_potential": {"cell_A": [[-1.828, 9.496, 0.0], [-16.448, -3.165, 0.0], [0.0, 0.0, 30.769]], "symbols": ["Sn", "S", "S", "Sn", "S", "S", "Sn", "S", "S", "Sn", "S", "S", "Sn", "S", "S", "Sn", "S", "S", "Sn", "S", "S", "Sn", "S", "S", "Sn", "S", "S", "Sn", "S", "S", "Sn", "S", "S", "Sn", "S", "S", "Sn", "S", "S", "Sn", "S", "S", "Bi", "Bi", "Bi", "Bi", "Bi", "Bi", "Bi", "Bi", "Bi", "Bi", "Bi", "Bi", "Bi", "Bi", "Bi", "Pd", "Pd", "Pd", "Pd", "Pd", "Pd", "Pd", "Pd", "Pd", "Pd", "Pd", "Pd", "Pd", "Pd", "Pd", "Bi", "Bi", "Bi", "Bi", "Bi", "Bi", "Bi", "Bi", "Bi", "Bi", "Bi", "Bi", "Bi", "Bi", "Bi", "Bi", "Bi", "Bi", "Bi", "Bi", "Bi", "Bi", "Bi", "Bi", "Bi", "Bi", "Bi", "Bi", "Bi", "Bi", "Pd", "Pd", "Pd", "Pd", "Pd", "Pd", "Pd", "Pd", "Pd", "Pd", "Pd", "Pd", "Pd", "Pd", "Pd", "Bi", "Bi", "Bi", "Bi", "Bi", "Bi", "Bi", "Bi", "Bi", "Bi", "Bi", "Bi", "Bi", "Bi", "Bi"], "positions_A": [[-22.347, 5.38, 22.229], [-22.376, 7.478, 23.708], [-20.489, 6.448, 20.789], [-24.179, 8.541, 22.216], [-24.214, 10.647, 23.68], [-22.324, 9.614, 20.778], [-18.69, 5.374, 22.317], [-18.69, 7.483, 23.769], [-16.874, 6.417, 20.795], [-20.521, 8.542, 22.31], [-20.537, 10.651, 23.762], [-18.69, 9.592, 20.826], [-22.36, 11.711, 22.283], [-22.38, 13.82, 23.734], [-20.524, 12.763, 20.818], [-15.035, 5.358, 22.258], [-15.005, 7.472, 23.712], [-13.234, 6.4, 20.701], [-16.86, 8.527, 22.304], [-16.844, 10.642, 23.751], [-15.054, 9.572, 20.759], [-18.697, 11.7, 22.323], [-18.679, 13.818, 23.758], [-16.897, 12.727, 20.781], [-11.385, 5.364, 22.183], [-11.367, 7.474, 23.636], [-9.56, 6.416, 20.655], [-13.205, 8.522, 22.211], [-13.189, 10.63, 23.675], [-11.379, 9.587, 20.689], [-15.042, 11.687, 22.258], [-15.016, 13.813, 23.686], [-13.24, 12.722, 20.716], [-7.735, 5.375, 22.179], [-7.75, 7.479, 23.644], [-5.884, 6.439, 20.72], [-9.546, 8.534, 22.164], [-9.558, 10.633, 23.646], [-7.695, 9.613, 20.689], [-11.383, 11.697, 22.204], [-11.387, 13.814, 23.64], [-9.555, 12.756, 20.692], [-14.351, 3.845, 17.409], [-11.063, 4.471, 17.538], [-7.797, 5.07, 17.439], [-4.456, 5.698, 17.544], [-1.22, 6.348, 17.538], [-13.769, 0.658, 17.368], [-10.48, 1.288, 17.558], [-7.184, 1.893, 17.424], [-3.834, 2.519, 17.437], [-0.639, 3.153, 17.402], [-13.149, -2.511, 17.438], [-9.859, -1.875, 17.586], [-6.578, -1.274, 17.452], [-3.25, -0.669, 17.547], [-0.024, -0.031, 17.557], [-15.813, 1.968, 15.669], [-12.286, 2.592, 15.704], [-9.221, 3.148, 15.706], [-5.767, 3.846, 15.706], [-2.555, 4.546, 15.671], [-15.192, -1.378, 15.678], [-11.685, -0.616, 15.706], [-8.638, -0.019, 15.727], [-5.143, 0.579, 15.717], [-1.915, 1.122, 15.676], [-16.424, 5.066, 15.686], [-12.911, 5.774, 15.709], [-9.84, 6.356, 15.712], [-6.346, 6.958, 15.72], [-3.151, 7.585, 15.694], [-14.346, 3.846, 13.946], [-11.062, 4.467, 13.839], [-7.797, 5.071, 13.944], [-4.479, 5.698, 13.828], [-1.227, 6.349, 13.809], [-13.757, 0.657, 13.983], [-10.466, 1.288, 13.829], [-7.186, 1.894, 13.962], [-3.856, 2.518, 13.914], [-0.632, 3.154, 13.902], [-13.138, -2.509, 13.932], [-9.855, -1.87, 13.816], [-6.583, -1.27, 13.948], [-3.266, -0.668, 13.831], [-0.015, -0.028, 13.799], [-13.037, 5.698, 10.612], [-9.747, 6.331, 10.612], [-6.458, 6.964, 10.612], [-3.168, 7.597, 10.612], [-16.327, 5.065, 10.612], [-12.428, 2.532, 10.612], [-9.138, 3.166, 10.612], [-5.848, 3.799, 10.612], [-2.559, 4.432, 10.612], [-15.717, 1.899, 10.612], [-11.818, -0.633, 10.612], [-8.529, 0.0, 10.612], [-5.239, 0.633, 10.612], [-1.949, 1.266, 10.612], [-15.108, -1.266, 10.612], [-14.377, 3.799, 8.793], [-11.087, 4.432, 8.793], [-7.798, 5.065, 8.793], [-4.508, 5.698, 8.793], [-1.218, 6.331, 8.793], [-13.768, 0.633, 8.793], [-10.478, 1.266, 8.793], [-7.189, 1.899, 8.793], [-3.899, 2.532, 8.793], [-0.609, 3.166, 8.793], [-13.159, -2.532, 8.793], [-9.869, -1.899, 8.793], [-6.579, -1.266, 8.793], [-3.29, -0.633, 8.793], [0.0, 0.0, 8.793], [-13.037, 5.698, 7.0], [-9.747, 6.331, 7.0], [-6.458, 6.964, 7.0], [-3.168, 7.597, 7.0], [-16.327, 5.065, 7.0], [-12.428, 2.532, 7.0], [-9.138, 3.166, 7.0], [-5.848, 3.799, 7.0], [-2.559, 4.432, 7.0], [-15.717, 1.899, 7.0], [-11.818, -0.633, 7.0], [-8.529, 0.0, 7.0], [-5.239, 0.633, 7.0], [-1.949, 1.266, 7.0], [-15.108, -1.266, 7.0]]}, "structure_after_dft": {"cell_A": [[-1.828, 9.496, 0.0], [-16.448, -3.165, 0.0], [0.0, 0.0, 30.769]], "symbols": ["Sn", "S", "S", "Sn", "S", "S", "Sn", "S", "S", "Sn", "S", "S", "Sn", "S", "S", "Sn", "S", "S", "Sn", "S", "S", "Sn", "S", "S", "Sn", "S", "S", "Sn", "S", "S", "Sn", "S", "S", "Sn", "S", "S", "Sn", "S", "S", "Sn", "S", "S", "Bi", "Bi", "Bi", "Bi", "Bi", "Bi", "Bi", "Bi", "Bi", "Bi", "Bi", "Bi", "Bi", "Bi", "Bi", "Pd", "Pd", "Pd", "Pd", "Pd", "Pd", "Pd", "Pd", "Pd", "Pd", "Pd", "Pd", "Pd", "Pd", "Pd", "Bi", "Bi", "Bi", "Bi", "Bi", "Bi", "Bi", "Bi", "Bi", "Bi", "Bi", "Bi", "Bi", "Bi", "Bi", "Bi", "Bi", "Bi", "Bi", "Bi", "Bi", "Bi", "Bi", "Bi", "Bi", "Bi", "Bi", "Bi", "Bi", "Bi", "Pd", "Pd", "Pd", "Pd", "Pd", "Pd", "Pd", "Pd", "Pd", "Pd", "Pd", "Pd", "Pd", "Pd", "Pd", "Bi", "Bi", "Bi", "Bi", "Bi", "Bi", "Bi", "Bi", "Bi", "Bi", "Bi", "Bi", "Bi", "Bi", "Bi"], "positions_A": [[-22.349, 5.381, 22.227], [-22.368, 7.48, 23.713], [-20.5, 6.451, 20.771], [-24.18, 8.544, 22.235], [-24.205, 10.653, 23.695], [-22.333, 9.608, 20.779], [-18.694, 5.372, 22.277], [-18.692, 7.477, 23.75], [-16.87, 6.423, 20.776], [-20.522, 8.541, 22.296], [-20.538, 10.653, 23.753], [-18.69, 9.59, 20.814], [-22.36, 11.713, 22.271], [-22.37, 13.826, 23.72], [-20.525, 12.754, 20.791], [-15.036, 5.359, 22.251], [-15.013, 7.471, 23.714], [-13.228, 6.406, 20.718], [-16.861, 8.526, 22.293], [-16.852, 10.641, 23.748], [-15.05, 9.572, 20.769], [-18.7, 11.699, 22.307], [-18.689, 13.823, 23.74], [-16.891, 12.726, 20.78], [-11.384, 5.362, 22.195], [-11.368, 7.473, 23.658], [-9.56, 6.419, 20.683], [-13.203, 8.521, 22.224], [-13.192, 10.631, 23.691], [-11.384, 9.586, 20.707], [-15.041, 11.688, 22.266], [-15.022, 13.814, 23.696], [-13.237, 12.723, 20.726], [-7.736, 5.377, 22.201], [-7.744, 7.487, 23.664], [-5.893, 6.436, 20.73], [-9.55, 8.535, 22.184], [-9.561, 10.636, 23.668], [-7.705, 9.616, 20.715], [-11.386, 11.695, 22.214], [-11.389, 13.812, 23.661], [-9.558, 12.755, 20.719], [-14.358, 3.826, 17.422], [-11.079, 4.452, 17.447], [-7.796, 5.065, 17.456], [-4.505, 5.693, 17.434], [-1.205, 6.342, 17.412], [-13.767, 0.65, 17.407], [-10.478, 1.278, 17.438], [-7.183, 1.884, 17.429], [-3.893, 2.515, 17.407], [-0.615, 3.167, 17.393], [-13.145, -2.515, 17.436], [-9.844, -1.894, 17.457], [-6.57, -1.282, 17.448], [-3.292, -0.651, 17.439], [-0.008, 0.001, 17.431], [-15.701, 1.93, 15.587], [-12.401, 2.559, 15.604], [-9.129, 3.179, 15.619], [-5.854, 3.8, 15.61], [-2.568, 4.448, 15.589], [-15.102, -1.282, 15.595], [-11.792, -0.625, 15.609], [-8.544, -0.006, 15.618], [-5.242, 0.601, 15.607], [-1.955, 1.226, 15.591], [-16.323, 5.099, 15.599], [-13.014, 5.743, 15.611], [-9.738, 6.33, 15.622], [-6.451, 6.939, 15.614], [-3.166, 7.59, 15.599], [-14.353, 3.832, 13.797], [-11.073, 4.454, 13.792], [-7.794, 5.06, 13.789], [-4.508, 5.687, 13.788], [-1.204, 6.342, 13.793], [-13.761, 0.65, 13.802], [-10.472, 1.283, 13.801], [-7.186, 1.89, 13.811], [-3.899, 2.515, 13.805], [-0.61, 3.164, 13.806], [-13.146, -2.511, 13.792], [-9.853, -1.884, 13.788], [-6.578, -1.28, 13.796], [-3.299, -0.659, 13.784], [-0.006, -0.005, 13.782], [-13.037, 5.698, 10.697], [-9.747, 6.331, 10.697], [-6.458, 6.964, 10.697], [-3.168, 7.597, 10.697], [-16.327, 5.065, 10.697], [-12.428, 2.532, 10.697], [-9.138, 3.166, 10.697], [-5.848, 3.799, 10.697], [-2.559, 4.432, 10.697], [-15.717, 1.899, 10.697], [-11.818, -0.633, 10.697], [-8.529, 0.0, 10.697], [-5.239, 0.633, 10.697], [-1.949, 1.266, 10.697], [-15.108, -1.266, 10.697], [-14.377, 3.799, 8.876], [-11.087, 4.432, 8.876], [-7.798, 5.065, 8.876], [-4.508, 5.698, 8.876], [-1.218, 6.331, 8.876], [-13.768, 0.633, 8.876], [-10.478, 1.266, 8.876], [-7.189, 1.899, 8.876], [-3.899, 2.532, 8.876], [-0.609, 3.166, 8.876], [-13.159, -2.532, 8.876], [-9.869, -1.899, 8.876], [-6.579, -1.266, 8.876], [-3.29, -0.633, 8.876], [0.0, 0.0, 8.876], [-13.037, 5.698, 7.065], [-9.747, 6.331, 7.065], [-6.458, 6.964, 7.065], [-3.168, 7.597, 7.065], [-16.327, 5.065, 7.065], [-12.428, 2.532, 7.065], [-9.138, 3.166, 7.065], [-5.848, 3.799, 7.065], [-2.559, 4.432, 7.065], [-15.717, 1.899, 7.065], [-11.818, -0.633, 7.065], [-8.529, 0.0, 7.065], [-5.239, 0.633, 7.065], [-1.949, 1.266, 7.065], [-15.108, -1.266, 7.065]]}}], "notes_on_the_results": {"notes": ["in the first cell, the contact's top layer has distorted, by up to 0.19 Å, as in a charge density wave that fits this cell or by the sheet's pull, while the slab's bottom was held flat, so the barriers and the step in the vacuum level include any change that this makes in the contact", "in the slab's own method the sheet's conduction edge lies at −0.04 eV from the Fermi level, so with 0.1 eV of smearing electrons enter that band and hold the Fermi level there; the electron barrier uses HSE06's edge with its spin–orbit shift, which lies at +0.23 eV from that one"]}, "run_times": ["starting structure from the learned potential PET-MAD, 2 runs (132 to 135 atoms): 53 to 54 s each on 16 vCPUs (AMD EPYC, Intel Xeon).", "r²SCAN+rVV10 relaxation in our DFT code, 2 runs (132 to 135 atoms): 1,248 to 1,703 s each on 60 vCPUs (AMD EPYC).", "r²SCAN+rVV10 single point in our DFT code, 2 runs (132 to 135 atoms): 220 to 261 s each on 60 vCPUs (AMD EPYC).", "r²SCAN+rVV10 single points on the whole and its two parts in our DFT code, 2 runs (132 to 135 atoms): 269 to 434 s each on 60 vCPUs (AMD EPYC, Intel Xeon)."]}